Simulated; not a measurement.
{"material": "Ca(111) on Ta-ended Ta₂N(10−11) (ε-Fe₂N structure)", "family": "metal films on conducting carbides and nitrides", "design": {"metal": "Ca(111)", "substrate": "Ta2N(10-11):Ta"}, "interface": "Ca(111) on Ta-ended Ta₂N(10−11) (ε-Fe₂N structure)", "metal_structure": "fcc", "model": "A clean film on a clean face, at 0 K. It is strained to a common cell with at least six of its atoms to a layer, and never to a smaller one or a multiple of that, even where the two lattices match, so it usually meets the face at many different sites. The work of adhesion is the work to part them, or twice the metal's surface energy if that is less. The contact angle follows from it by the Young–Dupré equation.", "method": "r²SCAN+rVV10 with PAW at 450 eV, in the DFT code. The learned potential PET-MAD searched for the face's reconstruction and the film's placing, and DFT relaxed the lowest that it found, with the ceramic's lower half held and the film's outer layers rigid. There is no dipole correction. Each material's crystal and surface energy, and an insulator's band edges, were calculated once beforehand, and aren't among this design's timed runs.", "check_against_measurements": {"summary": "The work of adhesion was compared with published wetting, mostly read at second hand (Samsonov 1980, Xiao 1996, Nicholas 1998, Frage 2002, and others). Nearly all is of liquid drops, whose works were divided by 0.78, the median ratio of the liquids' measured tensions to the calculated surface energies. Only six pairs on these crystals were scored, too few for a verdict. Changes between Ag, Cu, Co and Ni on TiN were 0.89 J/m² off, against 1.68 for predicting none. The one change of substrate was 2.7 J/m² off, against a single doubtful angle for Co on ZrN, so the least change is supported only for a change of metal. On TiN and TiC, Ag, Cu, Co and Sn came out 0.5 to 1.2 J/m² too high. Pairs that reacted in the laboratory or were disputed were left out, though some are allowed here, such as Co on TiC. The angle was not scored, and the height is unchecked. Those six are all on the rock salt structure. Two that were found later, Cu on Mo₂C and Ag on Ti₂SnC, were missed by 0.1 and 0.2 J/m². The second was calculated to wet fully, so its value is just twice silver's surface energy. The other structures are unchecked, as are films of Sb, Bi and compounds.", "properties": {"work of adhesion": {"bar": "missed, with an error in a change of 1.30 J/m² where at most 0.45 was allowed, on 4 independent changes where 8 were needed", "least_change_taken_as_resolved": "1.5 J/m²"}}}, "warnings": ["This face's ending names its highest atoms, or an ionic crystal's highest cation, which needn't make up its whole outer plane."], "caution": "Some of these results are doubtful; see the notes after them.", "work_of_adhesion_J_per_m2": 1.12, "work_to_part_J_per_m2": 2.51, "work_to_part_before_sides_relax_J_per_m2": 2.99, "work_to_part_by_PET_MAD_J_per_m2": 2.12, "given_back_as_sides_relax_J_per_m2": {"film": 0.43, "ceramic": 0.06}, "contact_angle_degrees": 0, "metal_surface_energy_J_per_m2": 0.56, "ceramic_surface_energy_mean_of_both_faces_J_per_m2": 3.28, "first_layer_above_highest_ceramic_atom_angstrom": 1.88, "first_layer_to_nearest_ceramic_atom": {"Ca–Ta": {"least_angstrom": 3.0, "mean_angstrom": 3.18, "film_atoms": 8, "film_atoms_near_the_least": 8, "near_means_within_angstrom": 0.35}, "Ca–N": {"least_angstrom": 2.57, "mean_angstrom": 3.65, "film_atoms": 8, "film_atoms_near_the_least": 3, "near_means_within_angstrom": 0.35}}, "in_the_top_angstrom_of_a_cell_of_the_bare_face": "3 Ta", "area_angstrom2": 106.4, "film_principal_strains": [0.0092, -0.0116], "angle_as_laid_between_film_shortest_in_plane_bond_and_face_shortest_repeat_degrees": 0.0, "k_mesh": [3, 3, 1], "crystals": ["Ta₂N is indexed in P-31m, with a = 5.279 Å, c = 4.921 Å, as DFT relaxed it. It started from the Materials Project's entry mp-1079438, which PET-MAD relaxed first."], "structure_relaxed_by_PET_MAD": {"cell_angstrom": [[3.355, 9.826, 0.0], [-9.147, 4.913, 0.0], [0.0, 0.0, 31.954]], "elements": ["Ta", "Ta", "Ta", "Ta", "Ta", "Ta", "Ta", "Ta", "Ta", "N", "N", "N", "Ta", "Ta", "Ta", "N", "N", "N", "Ta", "Ta", "Ta", "N", "N", "N", "Ta", "Ta", "Ta", "Ta", "Ta", "Ta", "Ta", "Ta", "Ta", "Ta", "Ta", "Ta", "N", "N", "N", "Ta", "Ta", "Ta", "N", "N", "N", "Ta", "Ta", "Ta", "N", "N", "N", "Ta", "Ta", "Ta", "Ta", "Ta", "Ta", "Ta", "Ta", "Ta", "Ta", "Ta", "Ta", "N", "N", "N", "Ta", "Ta", "Ta", "N", "N", "N", "Ta", "Ta", "Ta", "N", "N", "N", "Ta", "Ta", "Ta", "Ca", "Ca", "Ca", "Ca", "Ca", "Ca", "Ca", "Ca", "Ca", "Ca", "Ca", "Ca", "Ca", "Ca", "Ca", "Ca", "Ca", "Ca", "Ca", "Ca", "Ca", "Ca", "Ca", "Ca", "Ca", "Ca", "Ca", "Ca", "Ca", "Ca", "Ca", "Ca"], "positions_angstrom": [[-4.168, 8.175, 14.481], [-2.166, 3.342, 14.555], [-6.031, 13.029, 14.531], [-6.761, 7.633, 14.148], [-4.76, 2.75, 14.098], [0.527, 7.723, 14.065], [0.119, 0.981, 13.707], [-3.747, 10.866, 13.666], [-1.824, 5.991, 13.654], [-6.936, 5.719, 13.411], [-1.658, 10.646, 13.424], [0.281, 5.78, 13.416], [-4.826, 5.615, 13.174], [0.449, 10.554, 13.18], [-6.753, 10.523, 13.177], [-3.386, 7.195, 12.81], [-1.427, 2.264, 12.903], [-5.298, 12.089, 12.811], [0.027, 3.84, 12.644], [-3.825, 13.652, 12.582], [-1.91, 8.757, 12.567], [-7.007, 8.599, 12.261], [-5.048, 3.694, 12.234], [0.232, 8.635, 12.205], [-4.88, 8.441, 11.908], [-2.904, 3.536, 11.924], [2.38, 8.476, 11.911], [-7.191, 6.635, 11.388], [-1.897, 11.547, 11.384], [0.041, 6.644, 11.383], [-2.897, 6.421, 10.888], [-0.952, 1.523, 10.921], [-4.826, 11.331, 10.89], [-7.191, 9.468, 10.28], [-5.25, 4.559, 10.27], [0.039, 9.48, 10.26], [-5.033, 9.366, 9.996], [-3.102, 4.453, 9.996], [2.184, 9.366, 9.996], [-0.965, 4.348, 9.728], [-4.826, 14.174, 9.728], [-2.895, 9.261, 9.728], [-6.71, 5.871, 9.438], [-1.424, 10.784, 9.438], [0.506, 5.871, 9.438], [-5.249, 7.405, 9.107], [-3.318, 2.492, 9.107], [1.968, 7.405, 9.107], [-3.124, 7.325, 8.883], [-1.193, 2.412, 8.883], [-5.054, 12.238, 8.883], [-8.202, 7.188, 8.646], [-2.916, 12.102, 8.646], [-0.985, 7.188, 8.646], [-3.265, 5.369, 8.083], [2.021, 10.282, 8.083], [-5.196, 10.282, 8.083], [-6.384, 5.086, 7.452], [-1.098, 9.999, 7.452], [0.833, 5.086, 7.452], [-3.331, 8.173, 6.89], [-1.4, 3.26, 6.89], [-5.262, 13.086, 6.89], [0.734, 3.155, 6.614], [-3.127, 12.981, 6.614], [-1.196, 8.068, 6.614], [-6.277, 8.058, 6.505], [-4.347, 3.144, 6.505], [0.939, 8.058, 6.505], [-4.723, 9.529, 6.042], [-2.792, 4.616, 6.042], [2.494, 9.529, 6.042], [-8.519, 6.143, 5.957], [-3.233, 11.056, 5.957], [-1.303, 6.143, 5.957], [-6.467, 6.242, 5.5], [-1.181, 11.155, 5.5], [0.75, 6.242, 5.5], [-4.422, 5.922, 5.64], [0.864, 10.836, 5.64], [-6.352, 10.836, 5.64], [-0.227, 12.19, 17.29], [-0.256, 15.686, 16.529], [3.467, 11.729, 16.804], [1.646, 19.157, 15.816], [-2.053, 20.256, 16.534], [3.623, 15.008, 15.946], [-0.113, 23.925, 15.935], [4.903, 18.542, 17.187], [0.542, 10.346, 20.307], [-1.014, 14.179, 20.221], [-4.852, 14.569, 19.989], [1.56, 17.18, 19.798], [-2.472, 17.654, 19.574], [2.758, 13.459, 20.011], [0.108, 20.802, 19.864], [-3.793, 21.25, 20.146], [2.187, 8.879, 23.251], [0.739, 12.564, 23.251], [-3.111, 13.178, 23.251], [3.14, 15.634, 23.251], [-0.71, 16.249, 23.251], [-4.559, 16.863, 23.251], [1.692, 19.319, 23.251], [-2.158, 19.934, 23.251], [-1.345, 11.745, 26.454], [-2.793, 15.43, 26.454], [2.504, 11.131, 26.454], [-0.392, 18.501, 26.454], [-4.241, 19.115, 26.454], [1.056, 14.816, 26.454], [-1.84, 22.186, 26.454], [3.458, 17.886, 26.454]]}, "structure_relaxed_by_DFT": {"cell_angstrom": [[3.355, 9.826, 0.0], [-9.147, 4.913, 0.0], [0.0, 0.0, 31.954]], "elements": ["Ta", "Ta", "Ta", "Ta", "Ta", "Ta", "Ta", "Ta", "Ta", "N", "N", "N", "Ta", "Ta", "Ta", "N", "N", "N", "Ta", "Ta", "Ta", "N", "N", "N", "Ta", "Ta", "Ta", "Ta", "Ta", "Ta", "Ta", "Ta", "Ta", "Ta", "Ta", "Ta", "N", "N", "N", "Ta", "Ta", "Ta", "N", "N", "N", "Ta", "Ta", "Ta", "N", "N", "N", "Ta", "Ta", "Ta", "Ta", "Ta", "Ta", "Ta", "Ta", "Ta", "Ta", "Ta", "Ta", "N", "N", "N", "Ta", "Ta", "Ta", "N", "N", "N", "Ta", "Ta", "Ta", "N", "N", "N", "Ta", "Ta", "Ta", "Ca", "Ca", "Ca", "Ca", "Ca", "Ca", "Ca", "Ca", "Ca", "Ca", "Ca", "Ca", "Ca", "Ca", "Ca", "Ca", "Ca", "Ca", "Ca", "Ca", "Ca", "Ca", "Ca", "Ca", "Ca", "Ca", "Ca", "Ca", "Ca", "Ca", "Ca", "Ca"], "positions_angstrom": [[-4.132, 8.123, 14.543], [-2.115, 3.264, 14.565], [-5.952, 13.042, 14.535], [-6.731, 7.672, 14.133], [-4.731, 2.775, 14.074], [0.575, 7.715, 14.046], [0.14, 0.978, 13.635], [-3.744, 10.823, 13.604], [-1.809, 5.964, 13.625], [-6.933, 5.738, 13.412], [-1.661, 10.646, 13.428], [0.276, 5.762, 13.412], [-4.826, 5.653, 13.126], [0.455, 10.574, 13.13], [-6.736, 10.562, 13.127], [-3.367, 7.194, 12.805], [-1.411, 2.256, 12.851], [-5.273, 12.101, 12.79], [0.032, 3.84, 12.559], [-3.818, 13.667, 12.517], [-1.906, 8.755, 12.514], [-6.986, 8.611, 12.242], [-5.042, 3.706, 12.208], [0.23, 8.63, 12.189], [-4.848, 8.497, 11.92], [-2.89, 3.59, 11.922], [2.395, 8.505, 11.906], [-7.176, 6.651, 11.374], [-1.877, 11.559, 11.372], [0.044, 6.65, 11.369], [-2.903, 6.44, 10.882], [-0.956, 1.529, 10.892], [-4.827, 11.35, 10.874], [-7.186, 9.463, 10.255], [-5.247, 4.554, 10.244], [0.042, 9.471, 10.24], [-5.033, 9.366, 9.996], [-3.102, 4.453, 9.996], [2.184, 9.366, 9.996], [-0.965, 4.348, 9.728], [-4.826, 14.174, 9.728], [-2.895, 9.261, 9.728], [-6.71, 5.871, 9.438], [-1.424, 10.784, 9.438], [0.506, 5.871, 9.438], [-5.249, 7.405, 9.107], [-3.318, 2.492, 9.107], [1.968, 7.405, 9.107], [-3.124, 7.325, 8.883], [-1.193, 2.412, 8.883], [-5.054, 12.238, 8.883], [-8.202, 7.188, 8.646], [-2.916, 12.102, 8.646], [-0.985, 7.188, 8.646], [-3.265, 5.369, 8.083], [2.021, 10.282, 8.083], [-5.196, 10.282, 8.083], [-6.384, 5.086, 7.452], [-1.098, 9.999, 7.452], [0.833, 5.086, 7.452], [-3.331, 8.173, 6.89], [-1.4, 3.26, 6.89], [-5.262, 13.086, 6.89], [0.734, 3.155, 6.614], [-3.127, 12.981, 6.614], [-1.196, 8.068, 6.614], [-6.277, 8.058, 6.505], [-4.347, 3.144, 6.505], [0.939, 8.058, 6.505], [-4.723, 9.529, 6.042], [-2.792, 4.616, 6.042], [2.494, 9.529, 6.042], [-8.519, 6.143, 5.957], [-3.233, 11.056, 5.957], [-1.303, 6.143, 5.957], [-6.467, 6.242, 5.5], [-1.181, 11.155, 5.5], [0.75, 6.242, 5.5], [-4.422, 5.922, 5.64], [0.864, 10.836, 5.64], [-6.352, 10.836, 5.64], [-0.326, 12.17, 17.276], [0.048, 15.536, 16.47], [3.255, 11.552, 16.743], [1.659, 19.203, 15.759], [-1.897, 20.4, 16.441], [3.756, 14.875, 15.877], [0.003, 24.187, 15.847], [4.792, 18.444, 17.139], [0.583, 10.345, 20.199], [-1.026, 14.221, 20.122], [-4.837, 14.509, 19.811], [1.564, 17.23, 19.628], [-2.489, 17.559, 18.68], [2.748, 13.477, 19.807], [0.117, 20.756, 19.761], [-3.776, 21.153, 20.002], [2.218, 8.893, 23.086], [0.77, 12.578, 23.086], [-3.08, 13.192, 23.086], [3.172, 15.648, 23.086], [-0.678, 16.263, 23.086], [-4.528, 16.877, 23.086], [1.724, 19.333, 23.086], [-2.126, 19.948, 23.086], [-1.314, 11.759, 26.289], [-2.762, 15.444, 26.289], [2.536, 11.145, 26.289], [-0.36, 18.514, 26.289], [-4.21, 19.129, 26.289], [1.088, 14.83, 26.289], [-1.808, 22.199, 26.289], [3.489, 17.9, 26.289]]}, "work_of_adhesion_is_capped": "The calculated work to part is larger than the metal's own work of cohesion, so the work of adhesion is the latter. The work to part is the interface's, and a margin of under about 0.1 J/m² doesn't settle which would break first.", "notes_on_the_results": {"warnings": ["The first layer's atoms have moved sideways against one another by 0.9 Å in rms, so that layer has turned or rearranged under the rest of the film, and the results are for that structure. In PET-MAD this placing takes 2.12 J/m² to part, against a median of 2.10 for all 16."]}, "run_times": ["search of a film's placings with PET-MAD (113 atoms): 92 s on 16 vCPUs (AMD EPYC).", "r²SCAN+rVV10 relaxation of a slab, 5 runs (32 to 113 atoms): 46 to 1,361 s each on 16 vCPUs (AMD EPYC, Intel Xeon)."]}